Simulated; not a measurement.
{"formula": "Ca4SiP", "space_group": "P4/mmm", "property": "optical response and colour of a metal", "method": {"name": "r²SCAN", "program": "dft", "known_error": "In our tests on 21 metals, its reflectance near 633 nm missed the measured one by 4 percentage points in the median, but by 19 to 28 in copper, TiN and AuAl₂, and in an earlier test by 38 in VN."}, "notes": ["The spectrum is that of independent particles, without local fields or spin–orbit coupling. The free electrons' damping isn't calculated, but taken as 0.1 eV. The transitions between bands are smeared by 0.1 eV, and their lifetimes, which would smooth peaks and dips, are left out.", "A reflectance is a flat surface's at normal incidence, and the colour is that of its mirror reflection in daylight. They and ε are means over polarisations. The film is free-standing and has that mean ε, and the sunlight is AM1.5G. The sphere is far smaller than the wavelength, and a value for a range is a mean over photon energy.", "The lowest plasmon is taken as the first energy at which ε₁ rises through zero with an ε₂ under 2, or under 5 if that zero is sharp. The strongest peak of energy loss can lie far higher."], "values": {"unscreened_plasma_energy_of_free_electrons_eV": 2.63, "least_unscreened_plasma_energy_over_polarisations_eV": 2.51, "polarisation_of_plasmon_and_onset": "along c", "lowest_plasmon_eV": 0.98, "interband_onset_eV": 1.46, "width_of_clear_window_above_plasmon_eV": 0.47, "reflectance_percent": {"450 nm": 30, "550 nm": 29, "633 nm": 27, "650 nm": 27}, "permittivity_at_633_nm": {"ε1": 8.3, "ε2": 4.4}, "interband_ε2": {"0.5 eV": 0.76, "0.75 eV": 0.2, "1 eV": 0.1, "1.25 eV": 0.18, "1.5 eV": 1.4, "2 eV": 4.5, "3 eV": 7.4, "5 eV": 7.9}, "colour_CIELAB": {"L*": 61, "a*": -1, "b*": -2, "C*": 3}, "sunlight_absorbed_by_an_opaque_piece_percent": 70, "daylight_through_a_10_nm_film_percent": 54, "width_of_hyperbolic_range_eV": 0.0, "absorption_of_a_small_sphere_in_water_um2_per_um3": {"400 to 700 nm": 9.5, "700 to 1350 nm": 2.5}, "mean_interband_ε2_from_800_to_2500_nm": 0.39}, "structure": {"cell": {"a": 4.941, "c": 6.967}, "sites": [["Ca", "4i", 0, 0.5, 0.2518], ["Si", "1a", 0, 0, 0], ["P", "1d", 0.5, 0.5, 0.5]], "relaxed_in": "r²SCAN", "starting_structure": "a calculated one from the Alexandria database"}, "ground_state": {"method": "r²SCAN", "program": "dft", "energy_above_hull_meV_per_atom": 17, "magnetic_order": "none"}, "notes_on_the_results": {"notes": ["The free electrons' plasma energy is 2.63 eV (2.5 across c and 2.9 along c). The plasmon is given for light polarised along c, where the crystal conducts best. With the transitions between bands, the lowest plasmon lies at 0.98 eV, where that polarisation's ε₁ rises through zero and ε₂, with the free electrons' part, is 0.89. By axis, the lowest plasmons are: 0.87 eV across c and 0.98 eV along c.", "Up to 8 eV, the mean ε₂ of the transitions between bands has local peaks of 11 at 3.8 eV and 8.0 at 5.0 eV. For light polarised along c, the ε₂ of the transitions between bands first reaches 1 at 1.46 eV. It stays under 1 from the plasmon up to 1.46 eV, which is a clear window of 0.47 eV.", "At 633 nm, depending on the polarisation, it reflects 28% across c and 26% along c, a contrast of 2 points.", "Between 0.5 and 5 eV, a small sphere of it in water absorbs with its most prominent peak at 0.75 eV, where its cross-section for each volume is 34 μm² per μm³ and ε is −3.2 + 1.8i for the polarisation that absorbs most. By 5 eV that cross-section has risen further, to 58. The sphere's plasmon needs ε₁ near −3.5 and a small ε₂.", "From 3.99 eV to 4.68 eV, ε₁ is negative for one polarisation and positive for another, and that is the widest of several such stretches. But to count as hyperbolic it has to be larger in size than ε₂ in both, and no such range is 0.05 eV wide. Within that stretch it comes nearest at 4.41 eV, where ε is 1.6 + 6.1i across c and −1.5 + 6.0i along c."]}, "run_times": {"this_property": ["r²SCAN single point with independent-particle optics (6 atoms, 392 k-points, 196-point k-mesh for the optics, 93 bands, k·p interpolation between the k-points): 33 s on 4 vCPUs (AMD EPYC)."]}}